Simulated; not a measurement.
{"formula": "Y4Mg3", "space_group": "P6/mmm", "property": "Bader charges", "method": {"name": "r²SCAN, with Bader's analysis of the density", "program": "our DFT code", "known_error": "In our tests on over 100 crystals, our DFT code's and VASP's mean charges of an element differed by 0.01 e in the median, and by about 0.3 e at most, in perchlorates, where our DFT code's match a calculation with all the electrons."}, "notes": ["Sites are numbered by element in the order of the structure's list, and are given only where an element's atoms differ by 0.05 e or more.", "A Bader charge is not an oxidation state: in a salt it's usually smaller, and in an alloy it also counts how the atoms share the space.", "Our own script averages the atoms' charges, and gives any maximum of the density on a bond between two like atoms of a non-metal or metalloid to those atoms.", "Electrons between the atoms, as in an electride, count as an atom's unless the density has a maximum there."], "caution": "The crystal's structure or ground state is in some doubt; see the notes after the results.", "values": {"mean_charges_e": {"Y": 0.51, "Mg": -0.68}, "charges_of_unlike_sites_e": {"Y1": 0.81, "Y2": 0.21}, "mean_basin_volumes_Å3": {"Y": 28.7, "Mg": 29.2}}, "structure": {"cell": {"a": 6.068, "c": 6.358}, "sites": [["Y", "2c", "1/3", "2/3", 0], ["Y", "2e", 0, 0, 0.2469], ["Mg", "3g", 0.5, 0, 0.5]], "relaxed_in": "r²SCAN", "starting_structure": "a calculated one from the Alexandria database"}, "ground_state": {"method": "r²SCAN", "program": "our DFT code", "energy_above_hull_meV_per_atom": 100, "magnetic_order": "none"}, "notes_on_the_results": {"notes": ["The remaining notes are on the crystal's structure and ground state.", "Another structure of this formula, one from Alexandria in space group I4/mmm, lies 52 meV per atom below the crystal."]}, "run_times": {"this_property": ["Our DFT code, r²SCAN single point with Bader charges (7 atoms, 8×8×8 k-mesh): 7 s on 4 vCPUs (AMD EPYC)."]}}